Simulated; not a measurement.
{"formula": "Sr2AlNbO6", "space_group": "Fm-3m", "property": "the electronic and static permittivities, Born charges and optical vibrations at Γ", "method": {"name": "the dielectric response, starting from the crystal as relaxed in HSEsol", "program": "our DFT code", "run_in": "HSEsol", "as_run": ["Our DFT code calculated the response to a field and the vibrations at Γ by perturbation theory in HSEsol, for the relaxed crystal."], "by_quantity": ["birefringence: HSEsol, of the electrons alone, at long wavelengths; in size", "refractive index: HSEsol, of the electrons alone, at long wavelengths"], "in_general": "Perturbation theory gives the electronic permittivity and, except in most magnets, the Born charges. Where it can't take the ground state's functional, another stands in. Harmonic vibrations give the ions' part. Against measurements, r²SCAN's electronic permittivity was typically 5% off (HSE06's 2%), at worst 31% high or 66% low, and the top frequency 3%. Across 120 crystals, r²SCAN's static permittivity was typically 4% off below 20, and 21% above. Our DFT code gives the electrons' response and force constants. A repeat uses VASP. Our own scripts take slopes where runs give only forces or Berry phases, impose symmetry and sum rules, find the modes, and apply Gonze and Lee's formulas."}, "notes": ["Our DFT code calculated the response to a field and the vibrations at Γ by perturbation theory in HSEsol, for the relaxed crystal."], "structure": {"cell": {"a": 7.714}, "sites": [["Sr", "8c", 0.25, 0.25, 0.25], ["Al", "4a", 0, 0, 0], ["Nb", "4b", 0.5, 0.5, 0.5], ["O", "24e", 0.246, 0, 0]], "relaxed_in": "HSEsol", "starting_structure": "a calculated one from the Materials Cloud three-dimensional crystals database, as copied in the data set Massive Atomic Diversity"}, "values": {"electronic_permittivity": 4.06, "static_permittivity": 25.2, "refractive_index": 2.015, "birefringence": 0, "lowest_optical_vibration_at_Γ_in_cm⁻¹": 34, "highest_vibration_at_Γ_without_the_longitudinal_shift_in_cm⁻¹": 883, "highest_vibration_at_Γ_with_the_longitudinal_shift_in_cm⁻¹": 883}, "notes_on_the_results": {"notes": ["Electronic permittivity ε∞, with the ions held: 4.06. Well below the gap and above the vibrations, the mean gives a refractive index of 2.015.", "Born charges in e, as means over directions: Sr +2.56, Al +4.00, Nb +6.27, O −2.56 (principal values −3.86, −1.92 and −1.92).", "Static permittivity, with the ions free and the cell held: 25.2. Of the 21.1 that the ions add to the mean, 10.4 comes from the vibration at 152 cm⁻¹ (kinetic energy 54% Sr, 31% O and 13% Nb) and 9.00 from that at 314 cm⁻¹ (47% O and 45% Nb). The polar vibrations' mean frequency, weighted by what each adds and taken over inverse squares, is 196 cm⁻¹.", "Optical vibrations at Γ, without the longitudinal shift, in cm⁻¹: 34 (×3), 142 (×3), 152* (×3), 286 (×3), 314* (×3), 454* (×3), 469 (×3), 575 (×2), 656* (×3), 883. Those marked * are infrared-active. The lowest one's kinetic energy is 100% O, and the highest one's 100% O. With the field that a long polar wave brings, the polar vibrations reach 812 cm⁻¹ at most, so the highest frequency is still the 883 of one that isn't polar."]}, "run_times": {"this_calculation": ["Our DFT code, HSEsol DFPT Γ-point phonons with their ground state (10 atoms, 5×5×5 k-mesh): 4.3 min on 16 vCPUs (AMD EPYC).", "Our DFT code, HSEsol single point (10 atoms, 3×3×3 k-mesh): 4 s on 16 vCPUs (AMD EPYC).", "Our DFT code, HSEsol DFPT permittivity and Born charges with their ground state (10 atoms, 3×3×3 k-mesh, 4×4×4 k-mesh for the field's response in a reduced basis, 8×8×8 k-mesh for the sum of the electric susceptibility, 3×3×3 k-mesh for the exact exchange in that response): 2.4 min on 16 vCPUs (AMD EPYC).", "Together these used 1.8 vCPU-hours."]}}